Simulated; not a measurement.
{"fragment": "NH3", "formula": "H3N", "covered_by": "(MeCp)*, 3 in the cell, or 1.6 a nm²", "abbreviations": {"MeCp": "methylcyclopentadienyl, C6H7"}, "face": "Ir(211)", "about": "Part of a network of reactions for the thermal atomic layer deposition of Ir on itself. The slab was cut from the crystal at rev-vdW-DF2's lattice (a = 3.859 Å), and is 8.5 Å thick, with its lowest 50% of atoms held. It has (111) terraces three atoms wide, between (100) steps. In rev-vdW-DF2's tests of this slab with Cl, CO and an adatom, a finer k-mesh than the energies' moved an energy of adsorption by up to 0.008 eV (0.4%), a wider cell (where the site was the same) by 0.009 eV (0.5%), and more held layers by 0.02 eV (1.2%), where the percentages are of those energies' mean size.", "method": "Plane-wave PAW DFT in our DFT code. rev-vdW-DF2 made the structures and vibrations, from starts that learned potentials proposed, and r²SCAN+rVV10, optB88-vdW and RPBE are single points on those structures. optB88-vdW is close kin to rev-vdW-DF2, so their agreement shows little. RPBE has no dispersion, so it binds large fragments too weakly, to the slab and to each other. A star marks what is adsorbed. Energies are electronic, with no zero-point energy unless they say so. PET-MAD ran with D3 dispersion. The slab is Ir120, with its lowest 60 atoms held, in a cell of 1.82 nm² by 25 Å, with a dipole correction. Its k-mesh is 2×2 shifted for structures and 2×2 shifted for energies, which are extrapolated from a Gaussian smearing of 0.2 eV. Each energy had a search for lower electronic states. rev-vdW-DF2's also tested for a magnet, and the other methods have spin only where it found one. In a bond or a structure the slab's atoms are marked (s) and the layer's (l), and z is from the slab's highest atom under the layer alone. Atoms count as bonded within 1.22 times the sum of their covalent radii plus 0.1 Å, and hollows of different stacking aren't told apart. Wavenumbers are with the slab held still, so by the reduced mass the stretch of a bond to one of its atoms is too low, by up to about half where that atom is much the lighter. The layer is held still too, so the stretch of a heavy atom's bond to one of its light atoms can be several times too low. The layer's copies are spectators, and whatever the equation names is added to them. Every structure has that same count, which stay whole on the slab but are arranged anew, and its energy is taken against the layer alone, as its own search arranged it, which needn't be the lowest way. What is added can squeeze the spectators into the rest of a small cell, which can cost more than on a wide face at this coverage. Only a metal atom that is added, bare or in a complex, may bond to spectators, and not if one of its ligands is their like. Any other bond to one counts as another species, and so as another step. Whether such a layer would form, or last at a process's temperature, isn't tested here.", "the_layer_alone_in_rev-vdW-DF2": {"copies_by_their_bonds": {"C to 1 Ir (×5)": 2, "C to 1 Ir (×4)": 1}}, "known_errors": ["Against 9 binding energies of H, O and small molecules on Ru, Rh and Ir, derived from measurements, the mean absolute error was 0.33 eV (29% of the mean size) in rev-vdW-DF2, 0.49 (43%) in r²SCAN+rVV10, 0.33 (29%) in optB88-vdW and 0.29 (25%) in RPBE. In rev-vdW-DF2, all of them were too strong. RPBE's error is mostly that of NH₃ and two alkanes, which it binds too weakly or not at all. In rev-vdW-DF2, 7 differences between them of over 0.2 eV (0.61 on average) were 25% off, and 100% had the right sign. So rev-vdW-DF2 missed our pass mark (0.2 eV and 25%, with differences under 50% off and 85% right in sign). Trends between faces are barely tested. No measured case had a halogen, a precursor or a large ligand, or was on Mo or a compound.", "That check is of clean faces. Among spectators only two values were checked, water's binding among O on Ru and CO's barrier to burning among O on Rh (with 0.44 of a layer, against the measured 0.5), and the mean absolute error was 0.18 eV (20% of the mean size) in rev-vdW-DF2, 0.33 (37%) in r²SCAN+rVV10, 0.18 (21%) in optB88-vdW and 0.27 (30%) in RPBE. These are too few for a pass.", "A lower arrangement may exist. A fragment that is no step's reactant has seldom had such a start.", "Of 161 random states and tops on covered faces, a search twice as long from another seed found one lower by over 0.1 eV for 29 (18%), by 1.12 eV at most, and only a higher one for 25. It found one for 1 of the 2 that had none.", "In 14 random cases with no spin in the narrower cells, VASP's r²SCAN+rVV10 gave the saddles' heights over their two ends within 0.008 eV of this program's on average (1.0% of their mean size), and 0.04 eV at worst."], "search": "The learned potential PET-MAD relaxed 66 starts, and then 32 changes to the lowest. Another learned potential relaxed the lowest again. DFT relaxed 4 of the proposed structures.", "reaction": "NH3(g) → NH3*", "its_energy_eV": {"covered": {"rev-vdW-DF2": -1.18, "r²SCAN+rVV10": -1.34, "optB88-vdW": -1.16, "RPBE": -0.6, "range": "0.74 eV, 69% of their mean size (0.18 eV without RPBE)", "signs": "agree"}, "clean": {"rev-vdW-DF2": -1.46, "r²SCAN+rVV10": -1.63, "optB88-vdW": -1.43, "RPBE": -0.95}}, "rise_from_the_clean_face_eV": {"rev-vdW-DF2": 0.29, "r²SCAN+rVV10": 0.29, "optB88-vdW": 0.28, "RPBE": 0.35, "range": "0.07 eV, 23% of their mean size (0.01 eV without RPBE)", "signs": "agree"}, "in_rev-vdW-DF2": {"bonded": "N to 1 Ir", "bonded_on_the_clean_face": "N to 1 Ir", "bonds_to_the_slab_Å": {"N1–Ir(s)": [2.15]}, "own_bonds_Å": {"N1–H2": 1.02, "N1–H3": 1.03, "N1–H4": 1.03}, "bader_charge_e": 0.19, "bader_charges_e": {"N1": -0.99, "H2": 0.38, "H3": 0.4, "H4": 0.4}, "work_function_eV": {"the_layer_alone": 4.12, "with_it": 3.81}, "wavenumbers_cm-1": "77 105 124 377 656 669 1156 1557 1574 3287 3387 3435", "to_the_nearest_spectators_Å": ["H4–H(l) 2.63", "H4–H(l) 3.36", "H3–H(l) 4.98"], "structure_Å": "N1 0.00 0.00 1.70; H2 -0.44 -0.30 2.57; H3 0.24 0.99 1.76; H4 0.86 -0.53 1.53; Ir(s) -1.23 -0.26 -0.05; H(l) 0.26 -2.87 2.59; H(l) 3.86 0.75 2.34; H(l) 2.83 5.24 2.11"}, "notes": ["Some of the clean face's values are from a cell of another width."], "run_times": ["a search for a fragment's layers with the learned potential PET-MAD (224 atoms): 5,634 s on 16 vCPUs (AMD EPYC).", "anneals by molecular dynamics, and relaxations with a learned potential, and not DFT (159 atoms): 67 s on one shared H100.", "relaxations with a learned potential, and not DFT, 2 runs (159 to 163 atoms): 1 to 5 s each on one shared H100.", "rev-vdW-DF2 relaxation of a slab in our DFT code, 8 runs (159 to 163 atoms): 487 to 1,093 s each on 16 vCPUs (AMD EPYC, Intel Xeon).", "rev-vdW-DF2 single point on a slab in our DFT code, with a search for lower electronic states, 4 runs (159 to 163 atoms): 77 to 573 s each on 16 vCPUs (AMD EPYC, Intel Xeon).", "a search for a fragment's poses with the learned potential PET-MAD (124 atoms): 221 s on 16 vCPUs (Intel Xeon).", "a search for a fragment's poses among spectators with the learned potential PET-MAD (163 atoms): 555 s on 16 vCPUs (Intel Xeon).", "r²SCAN+rVV10 single point on a slab in our DFT code, with a search for lower electronic states, 2 runs (159 to 163 atoms): 336 to 339 s each on 16 vCPUs (AMD EPYC).", "optB88-vdW single point on a slab in our DFT code, with a search for lower electronic states, 2 runs (159 to 163 atoms): 131 to 210 s each on 16 vCPUs (Intel Xeon).", "RPBE single point on a slab in our DFT code, with a search for lower electronic states, 2 runs (159 to 163 atoms): 82 to 272 s each on 16 vCPUs (AMD EPYC, Intel Xeon).", "rev-vdW-DF2 force constants of an adsorbate by finite differences in our DFT code (163 atoms): 1,109 s on 16 vCPUs (AMD EPYC)."]}